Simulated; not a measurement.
{"formula": "ZnS", "space_group": "P6_3mc", "property": "electronic permittivity and Born charges", "method": {"name": "HSE06 perturbation theory, with the ions held, on the structure from r²SCAN", "program": "dft", "known_error": "In our tests of HSE06 on 19 crystals without moments, the electronic permittivity was typically 2% from the measured one, and at worst 35% too low."}, "notes": ["Those differ slightly, which adds to the error of any difference between the runs, and can by itself fail a check.", "The indices and the reflectance, at normal incidence, hold well below the gap and above the vibrations, and the polarisability is by Clausius and Mossotti's relation. A single permittivity is a mean over directions, and the single index and the reflectance follow from the mean electronic permittivity. The principal indices are listed lowest first, and the birefringence is their spread.", "Tensors have x along a and y in the plane of a and b, and a Born tensor is that of the atom at its site's listed position, with a row for each direction of the field. An element's sites are numbered in the structure's order.", "The structure's stability wasn't tested in HSE06.", "The remaining notes are on the crystal's structure and ground state.", "The gap in r²SCAN is typically 20 to 30% too narrow, by our tests."], "caution": "Some of these results are doubtful; see the notes after them.", "values": {"electronic_permittivity": 5.13, "refractive_index": 2.27, "principal_refractive_indices": [2.264, 2.264, 2.269], "birefringence": 0.005, "reflectance_below_the_gap": 0.15, "electronic_polarisability_Å3_per_formula_unit": 5.42, "electronic_permittivity_tensor": [[5.13, 0, 0], [0, 5.13, 0], [0, 0, 5.15]], "born_charges_e": [{"site": "Zn1", "mean": 2.01, "tensor": [[2.0, 0, 0], [0, 2.0, 0], [0, 0, 2.01]]}, {"site": "Zn2", "mean": 1.99, "tensor": [[1.97, 0, 0], [0, 1.97, 0], [0, 0, 2.04]]}, {"site": "Zn3", "mean": 1.99, "tensor": [[1.99, 0, 0], [0, 1.99, 0], [0, 0, 2.0]]}, {"site": "Zn4", "mean": 2.0, "tensor": [[2.0, 0, 0], [0, 2.0, 0], [0, 0, 2.01]]}, {"site": "Zn5", "mean": 2.0, "tensor": [[2.0, 0, 0], [0, 2.0, 0], [0, 0, 2.01]]}, {"site": "S1", "mean": -2.0, "tensor": [[-1.99, 0, 0], [0, -1.99, 0], [0, 0, -2.02]]}, {"site": "S2", "mean": -2.0}, {"site": "S3", "mean": -2.0, "tensor": [[-1.98, 0, 0], [0, -1.98, 0], [0, 0, -2.02]]}, {"site": "S4", "mean": -2.0}, {"site": "S5", "mean": -2.0}]}, "measured": ["Measured on ZnS (phase not stated): electronic permittivity 5.07 (square of refractive index, labelled sodium D line).", "Measured on ZnS (phase not stated): electronic permittivity 5.2.", "Measured on ZnS (zinc blende, F-43m): electronic permittivity 5.1.", "Measured on ZnS (phase not stated): refractive index 2.356 (298 K).", "Measured on ZnS (phase not stated): refractive index 2.36 (at 600 nm).", "Measured on ZnS (phase not stated): refractive index 2.37 (mean index).", "Measured on ZnS (wurtzite, P63mc): size of the birefringence 0.004 (single crystal, at 1400 nm).", "Measured on ZnS (wurtzite, P63mc): size of the birefringence 0.02."], "structure": {"cell": {"a": 3.811, "c": 31.137}, "sites": [["Zn", "2a", 0, 0, 0], ["Zn", "2a", 0, 0, 0.2002], ["Zn", "2b", "1/3", "2/3", 0.1001], ["Zn", "2b", "1/3", "2/3", 0.4001], ["Zn", "2b", "1/3", "2/3", 0.8001], ["S", "2a", 0, 0, 0.0749], ["S", "2a", 0, 0, 0.2751], ["S", "2b", "1/3", "2/3", 0.1752], ["S", "2b", "1/3", "2/3", 0.475], ["S", "2b", "1/3", "2/3", 0.8751]], "relaxed_in": "r²SCAN", "starting_structure": "a measured one from the Crystallography Open Database"}, "ground_state": {"method": "r²SCAN", "program": "dft", "energy_above_hull_meV_per_atom": 0, "magnetic_order": "none"}, "notes_on_the_results": {"notes": ["The field's k-mesh was a little too coarse. So HSE06's response is corrected by two thirds of the change that r²SCAN shows from that mesh to a converged one, since HSE06's electronic permittivity changed by about that share in our tests. Uncorrected, the mean electronic permittivity is 5.07."]}, "run_times": {"this_property": ["HSE06 single point (20 atoms, 25 k-points): 27 s on 16 vCPUs (AMD EPYC).", "HSE06 DFPT permittivity and Born charges with their ground state (20 atoms, 25 k-points): 6.6 min on 32 vCPUs (AMD EPYC).", "r²SCAN DFPT permittivity and Born charges with their ground state (20 atoms, 25 k-points): 34 s on 16 vCPUs (AMD EPYC).", "r²SCAN DFPT permittivity and Born charges with their ground state (20 atoms, 49 k-points, 49-point k-mesh for the density and further k-points of its own for the field's response): 33 s on 16 vCPUs (AMD EPYC).", "Together these used 3.9 vCPU-hours."]}}